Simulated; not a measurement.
{"formula": "MoCoB", "space_group": "Pnma", "property": "relaxed structure and formation energy", "method": {"name": "r²SCAN", "program": "dft", "known_error": "On alloys and other crystals with few anions or none in our tests, it missed measured formation enthalpies by 0.05 eV per atom and volumes by 1.5% on average."}, "notes": ["A learned potential took the relaxation's first steps, and DFT finished it. No distortion of lower symmetry was looked for, except any that an order of spins or orbitals brings, so the crystal may be unstable against one.", "The hull is built from a list of measured and predicted phases of these elements, in the same method. Most of those were relaxed by a learned potential and then loosely by DFT, which in a few left the potential's cell as it was.", "In our tests the cohesive energies of 22 transition metals missed by 0.4 eV per atom on average, and a compound carries its elements' errors in proportion.", "The states at the Fermi level are averaged over about 0.1 eV.", "The formation energy is relative to bcc Mo, ferromagnetic fcc Co (lower in r²SCAN than its usual form) and α-rhombohedral B.", "Our list of phases has no other structure of this formula, so none was compared.", "r²SCAN puts the magnetic metals Cr, Fe and Co too low in energy beside many of their compounds, so one that has been made can seem unstable, most of all where that element is among its competing phases. In our tests, the formation energies of CoSb, Co₂P, Zr₂Co, HfCo₂, FeGe, FeSi and Cr₃Si lay about 0.1 to 0.2 eV per atom above measured ones, but those of Pt's alloys with Cr or Fe (CrPt₃, FePt, FePt₃ and Fe₃Pt) lay about as far below."], "values": {"formation_energy_eV_per_atom": -0.379, "energy_above_hull_meV_per_atom": 5, "cohesive_energy_eV_per_atom": 5.9, "band_gap_eV": 0.0, "states_at_fermi_level_per_eV_per_atom": 0.26, "unenhanced_sommerfeld_coefficient_mJ_per_K2_per_mol_of_atoms": 0.62, "density_g_per_cm3": 9.11, "volume_Å3_per_atom": 10.06, "magnetic_order": "none", "dimensions_of_bonding": 3, "is_polar": false, "nearest_neighbours_Å": {"Co–B": 2.06, "Mo–B": 2.37}, "neighbours": {"Mo": "5 B (2 at 2.37, 2 at 2.38 and 1 at 2.41 Å), 6 Co at 2.58 to 2.67 Å and 4 Mo (2 at 2.81 and 2 at 3.02 Å)", "Co": "4 B (2 at 2.06, 1 at 2.16 and 1 at 2.21 Å), 2 Co at 2.42 Å and 6 Mo at 2.58 to 2.67 Å [CoB₄ tetrahedron, angles 98 to 118°]", "B": "4 Co (2 at 2.06, 1 at 2.16 and 1 at 2.21 Å) and 5 Mo (2 at 2.37, 2 at 2.38 and 1 at 2.41 Å)"}, "lowest_mixture_of_other_formulas": [{"formula": "Mo2CoB2", "space_group": "Immm", "share_of_atoms": 0.833, "formation_energy_eV_per_atom": -0.461, "structure_is_from": "the Materials Project"}, {"formula": "Co", "share_of_atoms": 0.167}], "energy_above_that_mixture_meV_per_atom": 5}, "measured": ["Measured at an unlisted temperature: a = 5.741 Å, b = 3.232 Å and c = 6.634 Å (Jeitschko, Acta Crystallographica B, 1968; COD 2105413). The relaxed volume is 1.9% smaller. In the measured cell, the relaxed fractional coordinates put every atom within 0.10 Å of its measured place.", "Measured: volume 10.39 Å³/atom (diffraction)."], "structure": {"cell": {"a": 5.708, "b": 3.223, "c": 6.565}, "sites": [["Mo", "4c", 0.027, 0.25, 0.174], ["Co", "4c", 0.143, 0.25, 0.5577], ["B", "4c", 0.2732, 0.25, 0.8755]], "relaxed_in": "r²SCAN", "before_relaxation": {"source": "a measured one from the Crystallography Open Database", "space_group": "Pnma", "cell": {"a": 5.741, "b": 3.232, "c": 6.634}, "sites": [["Mo", "4c", 0.0271, 0.25, 0.1733], ["Co", "4c", 0.1478, 0.25, 0.5556], ["B", "4c", 0.2705, 0.25, 0.8614]]}}, "notes_on_the_results": {"notes": ["The relaxed crystal is itself among the listed phases, one from the Materials Project, and the Materials Project or the COD lists a sample in its space group.", "No lower state came from starting with parallel or opposed spins.", "Its electrons could fill whole bands, but these overlap the next by at least 0.70 eV."]}, "run_times": {"relaxation_and_ground_state": ["r²SCAN single point, 10 runs (12 atoms): from 7 s (256 k-points, light settings) to 3.2 min (270 k-points, spin-polarised, light settings) on 4 vCPUs, summing to 11 min.", "r²SCAN single point, 2 runs (24 atoms, 128 k-points, spin-polarised, light settings): 48 to 78 s each on 16 vCPUs.", "r²SCAN relaxation (12 atoms, 320 k-points, 8 steps): 1.8 min on 4 vCPUs (Intel Xeon 6975P-C).", "r²SCAN single point with band energies, 3 runs (12 atoms, 360 k-points): from 12 s (bands at 20 k-points) to 48 s (bands at 292 k-points) on 4 vCPUs, summing to 74 s.", "r²SCAN single point with band energies (12 atoms, 360 k-points, bands at 998 k-points): 7 s on one H100 GPU.", "Together these used 91 vCPU-minutes and 7 s of an H100."]}}